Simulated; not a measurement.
{"formula": "La2RuPd", "space_group": "P4/mmm", "property": "Mössbauer parameters", "of": {"nucleus": "99Ru"}, "method": {"name": "r²SCAN", "program": "dft", "known_error": "In our tests its isomer shifts missed 11 measured ones by 0.06 mm/s on average, of a range of 1.9."}, "notes": ["The parameters are for atoms at rest. Velocities are for the γ ray of 89.4 keV. The coupling is eQVzz, for the excited level's tabulated quadrupole moment Q of +231 mb (Stone, IAEA, INDC(NDS)-0833, 2021).", "The isomer shift is against Ru metal, from the density at the nucleus by a straight line that is fitted to the measured shifts of 11 sites. Four of those are complex ions, which we calculated in salts of our own choice. We haven't compared this nucleus's calculated couplings with measured ones."], "values": {"sites": {"Ru": {"isomer_shift_mm_per_s": 0.01, "quadrupole_coupling_mm_per_s": 0.31, "Vzz_1e21_V_per_m2": 4.01, "asymmetry": 0, "Vzz_axis": "along c"}}}, "structure": {"cell": {"a": 3.558, "c": 7.423}, "sites": [["La", "2g", 0, 0, 0.2381], ["Ru", "1c", 0.5, 0.5, 0], ["Pd", "1d", 0.5, 0.5, 0.5]], "relaxed_in": "r²SCAN", "starting_structure": "a calculated one from the Alexandria database"}, "ground_state": {"method": "r²SCAN", "program": "dft", "energy_above_hull_meV_per_atom": 58, "magnetic_order": "none"}, "notes_on_the_results": {"notes": ["By Löwdin's projections, Ru's d orbitals hold 7.46 electrons, and dxy + dx²−y² − (dxz + dyz)/2 − dz² is −0.10, with z along the axis of Vzz. These counts move charge from anions to cations, so they compare only between sites with like neighbours, and to about 0.03 electron. A positive imbalance makes Vzz more positive, but uneven p orbitals, which aren't counted, often outweigh it."]}, "run_times": {"this_property": ["r²SCAN single point with electric field gradients (4 atoms, 10,580 k-points): 16 s on 16 vCPUs (AMD EPYC).", "r²SCAN single point with electric field gradients (4 atoms, 4,096 k-points): 27 s on 4 vCPUs (AMD EPYC).", "r²SCAN single point (4 atoms, 2,250 k-points): 21 s on 4 vCPUs (AMD EPYC).", "Together these used 7.5 vCPU-minutes."]}}